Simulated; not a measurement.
{"formula": "YNi4Ge2", "space_group": "P4_2/mnm", "property": "plasma frequency and Fermi velocity", "method": {"name": "r²SCAN", "program": "The DFT code and BoltzTraP2 26.3.1", "known_error": "In our tests on 28 metals, its plasma frequencies missed the measured ones by 13% in the median and were mostly too high, most of all in the magnets Fe and FeSn, at 1.7 and 2.6 times the measured."}, "notes": ["BoltzTraP2 interpolated the bands from 690 irreducible k-points. The sums over the Fermi surface are at 300 K, without spin–orbit coupling. The plasma frequency is Drude's, unscreened. All electrons are taken to have one mean free path λ, which isn't calculated. Correlations that make electrons heavier are left out."], "structure": {"cell": {"a": 7.246, "c": 3.713}, "sites": [["Y", "2a", 0, 0, 0], ["Ni", "8i", 0.1549, 0.5852, 0], ["Ge", "4f", 0.2794, 0.2794, 0]], "relaxed_in": "r²SCAN", "starting_structure": "a calculated one from the Alexandria database"}, "values": {"plasma_frequency_eV": 3.34, "rms_fermi_velocity_1e5_m_per_s": 2.68, "resistivity_times_mean_free_path_1e-16_ohm_m2": 13.2, "lowest_plasma_frequency_eV": 2.91, "highest_plasma_frequency_eV": 4.06, "resistivity_times_mean_free_path_along_best_axis_1e-16_ohm_m2": 10.1, "resistivity_times_mean_free_path_along_worst_axis_1e-16_ohm_m2": 15.6}, "ground_state": {"method": "r²SCAN", "program": "dft", "energy_above_hull_meV_per_atom": 28, "magnetic_order": "none"}, "notes_on_the_results": {"notes": ["The plasma frequency is 2.91 eV in the ab plane and 4.06 along c, with a root mean square of 3.34. On their own k-mesh, these sums have 0.83 states per eV and atom at the Fermi level.", "The resistivity times λ is 15.6 × 10⁻¹⁶ Ω m² in the ab plane and 10.1 along c, with a harmonic mean of 13.2."]}, "run_times": {"this_property": ["r²SCAN single point with band energies (14 atoms, 224 k-points, bands at 54 k-points): 27 s on 4 vCPUs (Intel Xeon).", "r²SCAN single point with band energies, 6 runs (14 atoms, 224 k-points): from 17 s (bands at 120 k-points) to 41 s (bands at 320 k-points) on 16 vCPUs, summing to 2.9 min.", "BoltzTraP2, band interpolation and Boltzmann transport, 4 runs (14 atoms, 10 bands): from 3 s (120 irreducible k-points) to 6 s (690 irreducible k-points) on 4 vCPUs, summing to 18 s.", "Together these used 49 vCPU-minutes."]}}